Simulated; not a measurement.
{"formula": "Ba3Lu2O6", "space_group": "I4/mmm", "property": "Seebeck coefficient against doping and temperature", "of": {"carriers": "electrons"}, "method": {"name": "Boltzmann equation at a constant relaxation time, on r²SCAN's bands with spin–orbit coupling", "program": "The DFT code and BoltzTraP2 26.3.1", "known_error": "In our only tests with gaps over 1 eV in r²SCAN, on three oxides and TiCoSb, whose gaps reach 2.2 eV, it fell short of all 14 measured coefficients, typically by a third. Our checks add no k-points between the lines that a note describes, so a value can occasionally be off by several times what they show, above all where many bands cross near an edge, as in a supercell."}, "notes": ["Each mass is that of one parabolic band with as many electrons and the same conductivity or Seebeck coefficient.", "While one sign of carrier conducts, the coefficient depends on how the relaxation time changes with energy, and not on its length. The second set of values has scattering in proportion to the density of states, which in doped crystals missed measurements by more, nearly always falling short, and sometimes had the wrong sign.", "The highest power factor is sought among the dopings of 10¹⁷ to 10²¹ per cm³ that give the coefficient the carriers' own sign, and leave the Fermi level within 0.5 eV of the gap.", "Doping only moves the Fermi level in the static crystal's bands, which is crude at 10²¹ per cm³. Phonon drag and polarons are left out, and whether the crystal can be so doped or so heated isn't calculated.", "The remaining notes are on the crystal's structure and ground state.", "The gap in r²SCAN is typically 20 to 30% too narrow, by our tests."], "caution": "Some of these results are doubtful; see the notes after them.", "values": {"net_doping_per_cm3": [1e+18, 1e+19, 1e+20, 1e+21], "seebeck_coefficient_microvolt_per_K": {"300 K": [-545, -347, -151, -21], "600 K": [-605, -407, -209, -43], "900 K": [-640, -442, -243, -64]}, "seebeck_coefficient_with_scattering_by_density_of_states_microvolt_per_K": {"300 K": [-544, -346, -149, -19], "600 K": [-603, -404, -206, -37], "900 K": [-636, -438, -239, -52]}, "seebeck_coefficient_by_axis_microvolt_per_K": {"a": {"300 K": [-545, -347, -151, -21], "600 K": [-605, -407, -209, -43], "900 K": [-640, -442, -243, -64]}, "c": {"300 K": [-606, -407, -201, -17], "600 K": [-665, -466, -265, -294], "900 K": [-859, -662, -474, -370]}}, "conductivity_over_relaxation_time_1e18_per_ohm_m_s": {"300 K": [0.025, 0.25, 2.5, 23], "600 K": [0.024, 0.24, 2.4, 23], "900 K": [0.024, 0.24, 2.4, 23]}, "conductivity_over_relaxation_time_by_axis_1e18_per_ohm_m_s": {"a": {"300 K": [0.037, 0.37, 3.7, 35], "600 K": [0.037, 0.37, 3.6, 34], "900 K": [0.036, 0.36, 3.6, 34]}, "c": {"300 K": [2.2e-06, 2.3e-05, 0.00028, 0.0052], "600 K": [3.5e-06, 3.5e-05, 0.00039, 0.0094], "900 K": [6e-06, 6.1e-05, 0.00067, 0.033]}}, "fermi_level_above_the_conduction_band_bottom_eV": {"300 K": [-0.11, -0.05, 0.02, 0.33], "600 K": [-0.26, -0.14, 0.0, 0.33], "900 K": [-0.42, -0.24, -0.05, 0.32]}, "conductivity_mass_in_electron_masses": {"300 K": [1.1, 1.1, 1.1, 1.2], "600 K": [1.2, 1.2, 1.2, 1.2], "900 K": [1.2, 1.2, 1.2, 1.2]}, "seebeck_mass_in_electron_masses": {"300 K": [1.5, 1.5, 1.3, 0.7], "600 K": [1.2, 1.2, 1.1, 0.71], "900 K": [1.0, 1.0, 0.99, 0.73]}, "highest_power_factor_over_relaxation_time_1e10_W_per_m_K2_s": {"300 K": 5.6, "600 K": 11, "900 K": 16}, "doping_at_that_power_factor_per_cm3": {"300 K": 8e+19, "600 K": 2e+20, "900 K": 2e+20}, "seebeck_coefficient_at_that_power_factor_microvolt_per_K": {"300 K": -170, "600 K": -167, "900 K": -168}, "gap_of_these_bands_eV": 2.55}, "structure": {"cell": {"a": 4.296, "c": 21.443}, "sites": [["Ba", "2a", 0, 0, 0], ["Ba", "4e", 0, 0, 0.1825], ["Lu", "4e", 0, 0, 0.3982], ["O", "4e", 0, 0, 0.3021], ["O", "8g", 0, 0.5, 0.0838]], "relaxed_in": "r²SCAN", "starting_structure": "a calculated one, made by putting other elements into a structure from the Materials Project or the Crystallography Open Database and relaxing it with the learned potential PET-OMat"}, "ground_state": {"method": "r²SCAN", "program": "dft", "energy_above_hull_meV_per_atom": 16, "magnetic_order": "none"}, "notes_on_the_results": {"notes": ["The bands have a gap of 2.55 eV, against a gap of 2.75 eV without spin–orbit coupling.", "Within 0.3 eV of their bottom, the conduction bands have minima at the zone-boundary point k = (0.5, 0.5, 0) (one valley). Here k is in the reciprocal axes of the conventional cell. Valleys with a barrier of under 15 meV between them count as one. Where two bands cross, the interpolation can make the crossing look like a valley.", "The sums count the calculated bands' states within 1.2 eV of the band edges, with BoltzTraP2's limit on the Fermi function's argument (fd._FD_XMAX) set to 60. For the second set, our script finds the mean squared velocity at each energy in bins of 0.005 meV, on up to eight randomly shifted k-meshes.", "BoltzTraP2 interpolated the bands from 202 k-points that symmetry leaves distinct, and misses further points near the edges by about 1 meV. The crystal's lattice planes lie up to 10.7 Å apart, so each k-point near a band edge was put on a line of 12 across the zone, at right angles to those planes. As a check, the sums were repeated with lines of half as many, and with a Fourier series that is smoother from one line to the next, each time with other random shifts. That changes the given tables of Seebeck coefficients and conductivities by 1% or less, with a coefficient's size taken as at least 86 μV/K and at most 500.", "The values without an axis are for grains of all orientations side by side. It can conduct under 5% as well along c as it does at best, so the coefficient there is of little use."]}, "run_times": {"this_property": ["r²SCAN+SOC single point with band energies, 2 runs (11 atoms, 64 k-points): 18 s (bands at 30 k-points) and 28 s (bands at 88 k-points) on 16 vCPUs (AMD EPYC).", "r²SCAN+SOC single point with band energies (11 atoms, 64 k-points, bands at 130 k-points): 65 s on 4 vCPUs (Intel Xeon).", "BoltzTraP2, band interpolation and Boltzmann transport, 3 runs (11 atoms, 13 bands): from 13 s (202 irreducible k-points) to 18 s (108 irreducible k-points) on 4 vCPUs (AMD EPYC), summing to 46 s.", "BoltzTraP2, band interpolation and search for valleys (11 atoms, 13 bands, 78 irreducible k-points): 2 s on 4 vCPUs (AMD EPYC).", "Together these used 20 vCPU-minutes."]}}